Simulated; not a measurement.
{"formula": "CuGaTiTe3", "space_group": "P2_1/m", "property": "plasma frequency and Fermi velocity", "method": {"name": "r²SCAN+rVV10", "program": "The DFT code and BoltzTraP2 26.3.1", "known_error": "In our tests on 28 metals, its plasma frequencies missed the measured ones by 13% in the median and were mostly too high, most of all in the magnets Fe and FeSn, at 1.7 and 2.6 times the measured."}, "notes": ["BoltzTraP2 interpolated the bands from 1472 irreducible k-points. The sums over the Fermi surface are at 300 K, without spin–orbit coupling. The plasma frequency is Drude's, unscreened. All electrons are taken to have one mean free path λ, which isn't calculated. Correlations that make electrons heavier are left out.", "The remaining notes are on the crystal's structure and ground state.", "r²SCAN+rVV10 puts Cu's and Ag's filled d levels too high, so such a compound's gap is typically 0.6 to 1.1 eV too narrow, and can close."], "caution": "Some of these results are doubtful; see the notes after them.", "structure": {"cell": {"a": 8.272, "b": 3.919, "c": 9.573, "beta": 107.98}, "sites": [["Cu", "2e", 0.0793, 0.25, 0.0908], ["Ga", "2e", 0.2401, 0.25, 0.7546], ["Ti", "2e", 0.7036, 0.25, 0.6802], ["Te", "2e", 0.0781, 0.25, 0.3585], ["Te", "2e", 0.5552, 0.25, 0.3656], ["Te", "2e", 0.7428, 0.25, 0.9696]], "relaxed_in": "r²SCAN+rVV10", "starting_structure": "a calculated one from the Alexandria database"}, "values": {"plasma_frequency_eV": 0.52, "rms_fermi_velocity_1e5_m_per_s": 1.66, "resistivity_times_mean_free_path_1e-16_ohm_m2": 342, "lowest_plasma_frequency_eV": 0.27, "highest_plasma_frequency_eV": 0.74, "resistivity_times_mean_free_path_along_best_axis_1e-16_ohm_m2": 184, "resistivity_times_mean_free_path_along_worst_axis_1e-16_ohm_m2": null}, "ground_state": {"method": "r²SCAN+rVV10", "program": "dft", "energy_above_hull_meV_per_atom": 127, "magnetic_order": "none"}, "notes_on_the_results": {"notes": ["The plasma frequency is 0.74 eV along b, 0.45 at 6° from a and 0.27 at 6° from the normal to the ab plane, with a root mean square of 0.52. On their own k-mesh, these sums have 0.093 states per eV and atom at the Fermi level.", "The resistivity times λ is 184 × 10⁻¹⁶ Ω m² along b, 417 at 8° from a and 1100 at 8° from the normal to the ab plane, with a harmonic mean of 342. A product of over 999 isn't given as a value, since it is only rough, and the k-mesh's noise can make it far too low.", "In this method it has few carriers, whose number rests on a slight overlap of the bands, so these figures are only rough."]}, "run_times": {"this_property": ["r²SCAN+rVV10 single point with band energies, 8 runs (12 atoms, 168 k-points): from 14 s (bands at 77 k-points) to 44 s (bands at 736 k-points) on 16 vCPUs (AMD EPYC), summing to 3.7 min.", "BoltzTraP2, band interpolation and Boltzmann transport, 4 runs (12 atoms, 7 bands): from 3 s (77 irreducible k-points) to 12 s (1,472 irreducible k-points) on 4 vCPUs (AMD EPYC), summing to 23 s.", "Together these used 61 vCPU-minutes."]}}